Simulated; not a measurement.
{"formula": "RbNaSrCl4", "space_group": "P2_1/m", "property": "effective masses", "method": {"name": "r²SCAN+rVV10 without spin–orbit coupling or phonons, as the bare bands' conductivity masses, averaged over each edge's carriers at 300 K", "program": "The DFT code and BoltzTraP2 26.3.1", "known_error": "In our tests against HSE06 with spin–orbit coupling, r²SCAN's mean masses were 8% off for the electrons of 12 semiconductors and 13% off for the holes of nine, which were mostly too light."}, "notes": ["A carrier's mass is the harmonic mean over directions.", "The distance to the next band is the least at one k-point, among the states within 0.1 eV of the edge.", "The remaining notes are on the crystal's structure and ground state.", "The gap of a halide in r²SCAN+rVV10 is typically 25 to 35% too narrow, by our tests."], "values": {"electron_mass_mₑ": 0.48, "electron_masses_by_direction_mₑ": {"along b": 0.47, "at 2° from the normal to the bc plane": 0.48, "at 2° from c": 0.49}, "electron_density_of_states_mass_mₑ": 0.47, "effective_density_of_conduction_states_at_300_K_per_cm3": 8.1e+18, "conduction_bottom_at": "Γ", "distance_to_the_next_conduction_band_eV": 1.26, "hole_mass_mₑ": 2.4, "hole_masses_by_direction_mₑ": {"along b": 0.87, "at 16° from [10−1]": 20, "at 20° from the normal to the bc plane": 29}, "hole_density_of_states_mass_mₑ": 4.9, "effective_density_of_valence_states_at_300_K_per_cm3": 2.7e+20, "valence_top_at": "Γ", "distance_to_the_next_valence_band_eV": 0.01}, "structure": {"cell": {"a": 7.333, "b": 6.976, "c": 8.512, "beta": 101.67}, "sites": [["Rb", "2e", 0.1462, 0.25, 0.0742], ["Na", "2e", 0.38, 0.25, 0.7095], ["Sr", "2e", 0.8169, 0.25, 0.5428], ["Cl", "2e", 0.4211, 0.25, 0.412], ["Cl", "2e", 0.7238, 0.25, 0.8588], ["Cl", "4f", 0.1112, -0.0015, 0.7142]], "relaxed_in": "r²SCAN+rVV10", "starting_structure": "a calculated one from the Alexandria database"}, "ground_state": {"method": "r²SCAN+rVV10", "program": "dft", "energy_above_hull_meV_per_atom": 100, "magnetic_order": "none"}, "run_times": {"this_property": ["r²SCAN+rVV10 single point with band energies, 5 runs (14 atoms, 24 k-points): from 5 s (bands at 40 k-points) to 35 s (bands at 255 k-points) on 16 vCPUs, summing to 95 s.", "r²SCAN+rVV10 single point with band energies (14 atoms, 24 k-points, bands at 5 k-points): 11 s on 4 vCPUs (Intel Xeon).", "BoltzTraP2, band interpolation and Boltzmann transport (14 atoms, 8 bands, 537 irreducible k-points): 20 s on 4 vCPUs (AMD EPYC).", "Together these used 27 vCPU-minutes."]}}